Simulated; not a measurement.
{"formula": "C6H6CaCl2N2O", "space_group": "Pc", "property": "dielectric response", "method": {"name": "r²SCAN perturbation theory for the field, and r²SCAN+rVV10 finite displacements for the vibrations, at 0 K", "program": "dft"}, "notes": ["Harmonic stretches of bonds to H lie several per cent above the real ones.", "Any group that turns in the real crystal, and would add to the static permittivity, is held here in one orientation.", "The indices and the reflectance, at normal incidence, hold well below the gap and above the vibrations, and the polarisability is by Clausius and Mossotti's relation. A single permittivity is a mean over directions, and the single index and the reflectance follow from the mean electronic permittivity. The principal indices are listed lowest first, and the birefringence is their spread.", "Tensors have x along a and y in the plane of a and b, and a Born tensor is that of the atom at its site's listed position, with a row for each direction of the field. An element's sites are numbered in the structure's order.", "The listed frequencies are harmonic, at Γ and transverse, with each degenerate set given once. Stability away from Γ wasn't calculated.", "The static permittivity is for a cell that keeps its shape, so it leaves out any part from a piezoelectric strain.", "The remaining notes are on the crystal's structure and ground state.", "The gap in r²SCAN+rVV10 is typically 20 to 30% too narrow, by our tests."], "caution": "Some of these results are doubtful; see the notes after them.", "values": {"static_permittivity": 4.15, "electronic_permittivity": 2.65, "ionic_permittivity": 1.51, "refractive_index": 1.63, "principal_refractive_indices": [1.502, 1.663, 1.709], "birefringence": 0.207, "reflectance_below_the_gap": 0.057, "electronic_polarisability_Å3_per_formula_unit": 19.8, "static_permittivity_tensor": [[4.11, 0, -0.29], [0, 4.27, 0], [-0.29, 0, 4.08]], "electronic_permittivity_tensor": [[2.37, 0, -0.25], [0, 2.76, 0], [-0.25, 0, 2.8]], "born_charges_e": [{"site": "Ca", "mean": 2.39, "tensor": [[2.43, 0.04, -0.02], [0, 2.56, -0.35], [0.01, -0.36, 2.18]]}, {"site": "C1", "mean": -0.24, "tensor": [[-0.22, 0.08, 0.2], [0.03, 0.08, -0.03], [0.18, -0.24, -0.56]]}, {"site": "C2", "mean": 0.23, "tensor": [[0.13, -0.01, -0.08], [0.04, 0.26, -0.15], [-0.17, -0.05, 0.31]]}, {"site": "C3", "mean": 0.15, "tensor": [[-0.02, -0.1, -0.13], [0.03, 0.19, -0.05], [-0.08, 0.17, 0.27]]}, {"site": "C4", "mean": -0.36, "tensor": [[-0.09, 0.11, 0.19], [-0.02, -0.44, -0.03], [0.21, -0.24, -0.56]]}, {"site": "C5", "mean": 1.71, "tensor": [[0.96, 0.53, -0.8], [0.52, 2.14, 0.06], [-0.77, 0.38, 2.04]]}, {"site": "C6", "mean": 0.25, "tensor": [[0.09, 0.07, -0.18], [-0.1, 0.3, 0.13], [-0.16, -0.33, 0.37]]}, {"site": "O", "mean": -1.43, "tensor": [[-0.73, -0.31, 0.09], [-0.2, -2.21, -0.86], [0.18, -0.7, -1.34]]}, {"site": "N1", "mean": -1.16, "tensor": [[-0.9, -0.29, 0.51], [-0.32, -1.24, 0.41], [0.31, 0.27, -1.34]]}, {"site": "N2", "mean": -0.69, "tensor": [[-0.46, -0.02, 0.12], [0.04, -0.78, 0.15], [0.13, 0.22, -0.84]]}, {"site": "H1", "mean": 0.14, "tensor": [[0.14, 0, 0.02], [0, 0.08, -0.04], [0.02, -0.04, 0.2]]}, {"site": "H2", "mean": 0.16, "tensor": [[0.21, 0.01, 0.03], [0.02, 0.15, 0.03], [0.01, 0.02, 0.12]]}, {"site": "H3", "mean": 0.5, "tensor": [[0.38, 0.24, 0.05], [0.16, 0.84, -0.12], [0.04, -0.27, 0.29]]}, {"site": "H4", "mean": 0.48, "tensor": [[0.36, -0.2, -0.16], [-0.18, 0.44, 0.25], [-0.08, 0.25, 0.64]]}, {"site": "H5", "mean": 0.1, "tensor": [[0.13, 0.04, 0.04], [0.06, 0.12, -0.06], [0.06, -0.03, 0.05]]}, {"site": "H6", "mean": 0.16, "tensor": [[0.21, -0.01, 0.01], [-0.01, 0.12, -0.06], [0.03, -0.04, 0.14]]}, {"site": "Cl1", "mean": -1.18, "tensor": [[-1.3, 0.09, 0.05], [0.03, -1.26, 0.05], [0.04, -0.01, -0.97]]}, {"site": "Cl2", "mean": -1.21, "tensor": [[-1.31, 0.1, 0.07], [0.08, -1.35, -0.35], [0.03, -0.29, -0.97]]}], "infrared_active_frequencies_cm-1": [28, 40, 50, 69, 72, 73, 80, 85, 89, 96, 100, 106, 117, 120, 128, 129, 131, 137, 138, 160, 160, 184, 191, 202, 203, 227, 227, 232, 233, 270, 271, 275, 301, 392, 393, 408, 408, 427, 428, 540, 540, 586, 595, 637, 638, 655, 655, 701, 703, 722, 723, 768, 771, 806, 807, 842, 843, 961, 961, 984, 985, 1017, 1017, 1048, 1049, 1067, 1068, 1108, 1109, 1160, 1163, 1177, 1177, 1229, 1230, 1320, 1320, 1364, 1364, 1421, 1430, 1464, 1467, 1506, 1506, 1594, 1596, 1617, 1622, 1627, 1628, 1685, 1687, 3156, 3156, 3178, 3178, 3179, 3179, 3199, 3199, 3384, 3389, 3508, 3509], "permittivity_that_each_adds": [0.0, 0.06, 0.0, 0.04, 0.0, 0.0, 0.04, 0.01, 0.07, 0.02, 0.01, 0.02, 0.05, 0.01, 0.1, 0.01, 0.02, 0.08, 0.01, 0.01, 0.01, 0.0, 0.0, 0.02, 0.01, 0.0, 0.31, 0.01, 0.07, 0.19, 0.1, 0.0, 0.0, 0.0, 0.0, 0.0, 0.0, 0.0, 0.0, 0.01, 0.01, 0.06, 0.01, 0.0, 0.0, 0.01, 0.0, 0.0, 0.0, 0.0, 0.01, 0.0, 0.0, 0.0, 0.0, 0.0, 0.0, 0.0, 0.0, 0.0, 0.0, 0.0, 0.0, 0.0, 0.0, 0.0, 0.0, 0.0, 0.0, 0.0, 0.0, 0.0, 0.0, 0.0, 0.0, 0.0, 0.0, 0.0, 0.0, 0.01, 0.0, 0.0, 0.0, 0.0, 0.0, 0.0, 0.0, 0.0, 0.0, 0.0, 0.0, 0.02, 0.0, 0.0, 0.0, 0.0, 0.0, 0.0, 0.0, 0.0, 0.0, 0.0, 0.0, 0.0, 0.0], "other_optical_frequencies_cm-1": [], "highest_polar_longitudinal_frequency_cm-1": 3519}, "structure": {"cell": {"a": 3.883, "b": 8.152, "c": 14.905, "beta": 98.07}, "sites": [["Ca", "2a", 0.004, 0.073, -0.0036], ["C", "2a", -0.0424, 0.4516, 0.3148], ["C", "2a", 0.0192, 0.2203, 0.7849], ["C", "2a", 0.0512, 0.4973, 0.7328], ["C", "2a", 0.0762, 0.3296, 0.7166], ["C", "2a", 0.152, 0.2593, 0.6295], ["C", "2a", 0.9078, 0.4307, 0.8789], ["O", "2a", 0.0848, 0.1125, 0.6121], ["N", "2a", 0.2874, 0.3566, 0.5717], ["N", "2a", 0.9439, 0.2692, 0.8654], ["H", "2a", 0.0411, 0.0894, 0.7742], ["H", "2a", 0.0942, 0.4123, 0.1823], ["H", "2a", 0.3587, 0.4747, 0.5855], ["H", "2a", 0.3495, 0.304, 0.5141], ["H", "2a", 0.8371, 0.4655, 0.9442], ["H", "2a", 0.9245, 0.3229, 0.3291], ["Cl", "2a", 0.4656, 0.1037, 0.4114], ["Cl", "2a", 0.5446, 0.2603, 0.0727]], "relaxed_in": "r²SCAN+rVV10", "starting_structure": "a measured one from the Crystallography Open Database"}, "ground_state": {"method": "r²SCAN+rVV10", "program": "dft", "energy_above_hull_meV_per_atom": 167, "magnetic_order": "none"}, "notes_on_the_results": {"notes": ["Light that passes straight through the layers has indices of 1.502 and 1.709, which differ by 0.207.", "For a field straight across the layers the static permittivity is 4.27. Of the 1.51 that the ions add to the mean permittivity, 0.31 comes from the vibration at 227 cm⁻¹ (kinetic energy 59% Ca and 40% Cl) and 0.19 from that at 270 cm⁻¹ (59% Ca, 19% Cl and 14% C). The lowest vibration that adds 0.1 or more is at 128 cm⁻¹ (64% Cl and 13% C), and adds 0.10. The polar vibrations' mean frequency, weighted by what each adds and taken over inverse squares, is 154 cm⁻¹. That leaves out those under 69 cm⁻¹, which together add only 0.06.", "The lowest optical vibration's kinetic energy is 43% Cl, 26% Ca and 11% N, and the highest one's 90% H.", "The lowest vibration at Γ, at 28 cm⁻¹, is too near zero to tell whether the crystal would distort."], "on_the_method": {"known_error": "In our tests against measurements, in r²SCAN, electronic permittivities of main-group and closed-shell compounds were typically 4% too high (65 crystals), and static ones under 20 were 4% off (85, mostly measured at room temperature), but no tested crystal was molecular or hydrogen-bonded."}}, "run_times": {"this_property": ["r²SCAN+rVV10 finite-difference Γ-point phonons with their ground state (36 atoms, 20 k-points): 5.7 min on 16 vCPUs (AMD EPYC).", "r²SCAN DFPT permittivity and Born charges with their ground state (36 atoms, 20 k-points, further k-points of its own for the field's response): 24 s on 16 vCPUs (Intel Xeon).", "Together these used 97 vCPU-minutes."]}}